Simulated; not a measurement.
{"formula": "Mn3Se2S2", "space_group": "P-1", "property": "relaxed structure and formation energy", "method": {"name": "r²SCAN", "program": "dft", "known_error": "On magnetic metals in our tests, it missed measured formation enthalpies by 0.08 eV per atom and volumes by 2% on average. Its competing phases and elements may have used any of our builds. Put on one zero, their energies agreed within 0.13 meV per atom in nine of ten, but about one magnetic run in fifty ended in another state."}, "notes": ["A learned potential took the relaxation's first steps, and DFT finished it. No distortion of lower symmetry was looked for, except any that an order of spins or orbitals brings, so the crystal may be unstable against one.", "The hull is built from a list of measured and predicted phases of these elements, in the same method. Most of those were relaxed by a learned potential and then loosely by DFT, which in a few left the potential's cell as it was.", "In our tests the cohesive energies of 22 transition metals missed by 0.4 eV per atom on average, and a compound carries its elements' errors in proportion.", "The states at the Fermi level are averaged over about 0.1 eV.", "A label such as Mn1 counts that element's sites, in the structure's order.", "Our list of phases has no other structure of this formula, so none was compared.", "Without a U, r²SCAN can turn an insulating sulfide or selenide with moments into a metal, as r²SCAN did GaV₄S₈ in our tests, though most such metals had no gap in HSE06 either.", "r²SCAN can give a metal moments that are too large, or that the real one lacks, and can choose the wrong order.", "r²SCAN's large moments on Mn made several metals' volumes over 5% too large in our tests."], "caution": "Some of these results are doubtful; see the notes after them.", "structure": {"cell": {"a": 3.787, "b": 6.251, "c": 6.726, "alpha": 63.13, "beta": 76.13, "gamma": 84.76}, "sites": [["Mn", "1a", 0, 0, 0], ["Mn", "2i", 0.3001, 0.3073, 0.4595], ["Se", "2i", 0.3843, 0.037, 0.2654], ["S", "2i", 0.1189, 0.4407, 0.7459]], "relaxed_in": "r²SCAN", "before_relaxation": {"source": "a calculated one from the Alexandria database", "space_group": "C2/m", "cell": {"a": 12.593, "b": 3.529, "c": 6.116, "beta": 116.27}, "sites": [["Mn", "2a", 0, 0, 0], ["Mn", "4i", 0.2555, 0, 0.2108], ["Se", "4i", 0.3646, 0, 0.6907], ["S", "4i", 0.1244, 0, 0.7983]]}}, "values": {"formation_energy_eV_per_atom": -0.878, "energy_above_hull_meV_per_atom": 51, "cohesive_energy_eV_per_atom": 3.83, "band_gap_eV": 0.0, "states_at_fermi_level_per_eV_per_atom": 0.14, "unenhanced_sommerfeld_coefficient_mJ_per_K2_per_mol_of_atoms": 0.33, "density_g_per_cm3": 4.66, "volume_Å3_per_atom": 19.7, "magnetic_order": "antiferromagnetic", "kind_of_order_is_decided_in_this_method": true, "net_moment_μB_per_formula_unit": 0.0, "dimensions_of_bonding": 3, "is_polar": false, "nearest_neighbours_Å": {"Mn–S": 2.35, "Mn–Se": 2.52}, "neighbours": {"Mn1": "2 S at 2.51 Å and 4 Se (2 at 2.64 and 2 at 2.65 Å) [MnS₂Se₄ octahedron, angles 83 to 97°]", "Mn2": "3 S (1 at 2.35, 1 at 2.36 and 1 at 2.54 Å) and 3 Se (1 at 2.52, 1 at 2.54 and 1 at 3.15 Å) [MnS₃Se₃ octahedron, uneven bonds, angles 79 to 101°]", "Se": "5 Mn (4 at 2.52 to 2.65 and 1 at 3.15 Å)", "S": "4 Mn at 2.35 to 2.54 Å"}, "shortest_distances_of_other_pairs_Å": {"Mn–Mn": 3.21}, "lowest_mixture_of_other_formulas": [{"formula": "MnS", "space_group": "F-43m", "share_of_atoms": 0.571, "formation_energy_eV_per_atom": -1.12, "structure_is_from": "the Materials Project"}, {"formula": "MnSe2", "space_group": "P-3m1", "share_of_atoms": 0.429, "formation_energy_eV_per_atom": -0.675, "structure_is_by_analogy": true}], "energy_above_that_mixture_meV_per_atom": 51}, "notes_on_the_results": {"notes": ["The crystal's relaxation began in space group C2/m with 7 atoms in the primitive cell, and didn't keep that symmetry.", "Through its 4 Se and 2 S, Mn1 shares faces with 2 Mn, edges with 2 Mn, and corners with 12 Mn (Mn–S/Se–Mn 123 to 133°). Through its 3 Se and 3 S, Mn2 shares a face with 1 Mn, edges with 6 Mn, and corners with 6 Mn (Mn–S/Se–Mn 123 to 133°).", "The formation energy is relative to antiferromagnetic δ-Mn (lower in r²SCAN than its usual form), trigonal Se and orthorhombic S₈.", "The MnS in the mixture lies 45 meV per atom below its usual form, which is in space group Fm-3m (COD 9008675).", "The MnSe₂ in the mixture lies 46 meV per atom below a measured form, which is in space group Pa-3 (COD 1010097).", "Against the structure on which the magnetic orders were first compared, the lowest one's relaxation strains the crystal by up to 7.9% and shifts atoms by up to 0.13 Å.", "It has no gap, as the valence and conduction bands overlap, by at least 0.28 eV."]}, "run_times": {"relaxation_and_ground_state": ["The learned potential PET-OMat, first guess at the structure, which DFT may not use (7 atoms): 8 s on 4 vCPUs (AMD EPYC).", "r²SCAN single point (7 atoms, 96 k-points, spin-polarised): 10 s on 4 vCPUs (AMD EPYC).", "r²SCAN single point, 31 runs (spin-polarised): from 7 s (7 atoms, 400 k-points, light settings) to 37 s (14 atoms, 336 k-points) on 16 vCPUs (AMD EPYC), summing to 6.9 min.", "r²SCAN relaxation, 8 runs (spin-polarised): from 12 s (7 atoms, 288 k-points, 3 steps) to 75 s (14 atoms, 150 k-points, 10 steps) on 16 vCPUs (AMD EPYC), summing to 5.2 min.", "r²SCAN single point with band energies, 2 runs (14 atoms, 384 k-points, spin-polarised): 30 s (bands at 22 k-points) and 88 s (bands at 474 k-points) on 16 vCPUs (AMD EPYC).", "Together these used 3.8 vCPU-hours."]}}